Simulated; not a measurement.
{"formula": "BaMn2Am2O7", "space_group": "I4/mmm", "property": "orbital make-up of the electronic states", "method": {"name": "r²SCAN+U (U = 1.7 eV on Mn), with Löwdin's projections of the states", "program": "our DFT code", "known_error": "In our tests on eleven compounds of Cr to Ni, VASP's U, which acts on other orbitals than our DFT code's, gave the d states 1 to 9 points more of the valence edge, in one made the lowest empty state another band's, and moved the d states' centre up by up to 0.4 eV and the anion's p down by up to 0.6 in the five where those were compared, while another choice of orbitals often changes a share by 10 to 60% of itself."}, "notes": ["Our DFT code projects the states on free atoms' orbitals, made orthogonal by Löwdin's method, and our own script averages over energy, so counts and shares are approximate.", "A shell's centre is the mean energy of the middle 80% of its filled states, over all its element's atoms, and its marks are the means around their 10% and 90% points. Its count includes its share of the bonds, so a formally empty shell has one too.", "What a shell has below the lowest energy that is counted, as in the 2s bands of N, O and F, is left out, so its count can be short.", "Energies are from the Fermi level, and states are counted down to −12 eV, or −17 for Ba 5p. A shell may have gaps between its marks, so its centre is a mean and needn't be a level. Weight in a distant band can pull a mark far out, and the centre too.", "The U lowers the filled states of the shell that it acts on and raises the empty ones, so these figures depend on its size.", "In reality the 5f states of Am are much changed by spin–orbit coupling and by correlation, which are left out, so their figures are only a rough guide.", "Densities of states are of both spins, and are converged to about 5%, except beside narrow peaks and in dips. Those at the Fermi level are averaged over about 0.1 eV, so beside a steep edge they take in its tail.", "The rest of the states lies in shells that aren't named, such as most elements' outer s, or in no orbital, as between the atoms. Most metals' empty p shells aren't projected on, so their neighbours' counts and shares take in part of that weight.", "The empty d shell of Ba is projected on for the shares, and not for the counts.", "The d shells of Ba and Am are wide enough to take in part of the neighbours' states, so their weight in the filled states and at the Fermi level can be too high.", "These states are calculated without spin–orbit coupling, which would split Ba 5p.", "The remaining notes are on the crystal's structure and ground state.", "Nearly all the compounds of Am from which the hull is built are copies of like elements' compounds, so a missing competing phase is likelier than usual.", "A partly filled 5f shell has several states in r²SCAN, and a calculation can end in one that is up to 0.1 eV per atom above the lowest, with another gap and another ranking of the magnetic orders. In our tests against measurement, r²SCAN bound trivalent americium too weakly, by about 0.8 eV for each Am atom, and tetravalent by 0.4. So it can make americium divalent where it really isn't.", "The ground state's moments on americium are the spins alone, without the orbital moments that spin–orbit coupling brings. In trivalent americium, the usual kind, the orbital moment cancels the spin, so americium may really have no moment.", "r²SCAN puts the filled 5f levels of americium too high and the empty ones too low, which can close a gap.", "r²SCAN+U can choose the wrong magnetic order, or give one to a crystal that really has none."], "caution": "The crystal's structure or ground state is in some doubt; see the notes after the results.", "values": {"filled_shells": {"Ba 5p": {"electrons_per_atom": 5.9, "centre_eV": -12.16, "lower_mark_eV": -12.4, "upper_mark_eV": -10.5}, "Mn 3d": {"electrons_per_atom": 4.9, "centre_eV": -4.41, "lower_mark_eV": -6.5, "upper_mark_eV": -1.5}, "Am 6d": {"electrons_per_atom": 1.2, "centre_eV": -4.32, "lower_mark_eV": -6.2, "upper_mark_eV": -2.2}, "Am 5f": {"electrons_per_atom": 6.2, "centre_eV": -0.95, "lower_mark_eV": -2.4, "upper_mark_eV": -0.4}, "O 2p": {"electrons_per_atom": 5.0, "centre_eV": -3.97, "lower_mark_eV": -6.2, "upper_mark_eV": -2.2}}, "states_at_the_fermi_level_per_eV_per_atom": 0.23, "mean_states_per_eV_per_atom_in_ranges_from_the_fermi_level": {"−1.5 to 0 eV": 0.76, "−0.3 to 0 eV": 0.23, "0 to 0.3 eV": 0.44, "0 to 1.5 eV": 0.2}, "shares_at_the_fermi_level_percent": {"Am 5f": 63, "O 2p": 15, "Mn 3d": 14, "Am 6d": 4, "the rest": 3}, "states_at_the_fermi_level_per_eV_per_atom_of_its_element": {"Ba 5d": 0.005, "Mn 3d": 0.19, "Am 6d": 0.052, "Am 5f": 0.86, "O 2p": 0.06}}, "structure": {"cell": {"a": 3.907, "c": 20.308}, "sites": [["Ba", "2a", 0, 0, 0], ["Mn", "4e", 0, 0, 0.3996], ["Am", "4e", 0, 0, 0.1817], ["O", "2b", 0, 0, 0.5], ["O", "4e", 0, 0, 0.2952], ["O", "8g", 0, 0.5, 0.1075]], "relaxed_in": "r²SCAN+U (U = 1.7 eV on Mn)", "starting_structure": "a guess, made by putting other elements into another crystal's structure, with its cell estimated from like compounds, by learned potentials and a fit to DFT's volumes"}, "ground_state": {"method": "r²SCAN+U", "program": "our DFT code", "energy_above_hull_meV_per_atom": 59, "magnetic_order": "antiferromagnetic", "kind_of_order_is_decided_in_this_method": false}, "notes_on_the_results": {"notes": ["Within 1.5 eV of the Fermi level the density of states, per eV and atom and averaged over about 0.1 eV, is highest (2.06) at −1.20 eV. It stays above half of that from −1.33 to −1.07 eV. Within 1.5 eV of the Fermi level it is lowest (0.078) at the upper end of that range.", "The remaining notes are on the crystal's structure and ground state.", "Another structure of this formula, one built by analogy with a form of BaEu₂Mn₂O₇, in space group Cmcm, lies 11 meV per atom below the crystal.", "The Mn ions lie on a symmetry axis and, by a rough count from the net moment, may have their d level partly filled, and no run started from a Jahn–Teller distortion that alternates from ion to ion. So r²SCAN+U could have missed a gap that needs such a distortion, or an order of the orbitals or charges.", "The electrons with a U may settle in several states, and this is the lowest that a search found in this cell.", "The crystal comes out as a metal with its U, which suits insulators: a U favours moments, and an order of charges or orbitals that would open a gap can be missed.", "Spin–orbit coupling takes the ground state's density of states at the Fermi level from 0.23 to 0.33 per eV per atom."]}, "run_times": {"this_property": ["Our DFT code, r²SCAN+U single point with density of states, 2 runs (24 atoms, 243 k-points, 1,156-point k-mesh for the density of states, spin-polarised): 39 to 76 s each on 16 vCPUs (AMD EPYC).", "Of these, the runs added for the analysis of the shells (methods run: r²SCAN+U) used 10 vCPU-minutes.", "Of these, the runs added for the analysis of the Fermi level (methods run: r²SCAN+U) used 20 vCPU-minutes.", "A calculation may also rest on runs that weren't added for it."]}}